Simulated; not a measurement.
{"material": "amorphous Si₇₀Al₁₆La₁₄ oxynitride with 40% N", "family": "silicate, aluminate and oxynitride glasses", "design": {"Al": 16, "Mg": 0, "Sr": 0, "La": 14, "Y": 0, "Sc": 0, "Ta": 0, "Ti": 0, "nitrogen": 40}, "nominal_atomic_percent": {"Si": 27.54, "Al": 6.29, "La": 5.51, "O": 36.39, "N": 24.26}, "method": "A learned potential (a NEP fitted to r²SCAN) cooled 16 melts of about 399 atoms from 4020 K at 7 K/ps in LAMMPS. Anions were kept from pairing in the melts, and any percentage of N in the name is of the anions. The densities and neighbours are the potential's, at 300 K, over the 16 that stayed amorphous. The mean coordination counts the anions around a cation, which lie within 2.4 Å of Al, 3.2 Å of La and 2.1 Å of Si, or 0.1 Å more for nitrogen. The neighbours are counted in the same way. The rest are means over small cells, which the potential quenched faster. r²SCAN in the DFT code relaxed the atoms without spin, in a cell whose volume the potential had set, and HSE06 was run on the result. A gap lies between a cell's highest filled and lowest empty levels at Γ, so tail and defect states count. The formation energy is from the elements' crystals and O₂ and N₂ molecules, with no correction. The quench is many orders of magnitude faster than any real melt's, and the glass has no hydrogen or pores, so a deposited film may be denser or lighter. This composition may crystallise, unmix or lose nitrogen when it is really melted.", "check_against_measurements": {"summary": "This method's density was compared with 56 measurements on bulk silicate, aluminate and oxynitride glasses, of which 23 were new after the potential's last refit. It was 4% low on average and 11% low at worst, in the only glass with Ta, and a change between two glasses was off by 3.7% (root mean square). Only one glass had Ti, and every one with nitrogen also had Mg, Sr, Sc, Y or La. The number density is the same quantity over the known mean mass, so it has the same errors. No deposited film was compared, and nor was any gap, formation energy or coordination number.", "properties": {"density": {"bar": "met", "least_change_taken_as_resolved": "8%"}, "number density": {"bar": "met", "least_change_taken_as_resolved": "8%"}}}, "density_g_per_cm3": {"mean": 3.381, "standard_error": 0.009}, "atoms_per_nm3": {"mean": 77.394, "standard_error": 0.216}, "mean_coordination": {"mean": 4.466, "standard_error": 0.011}, "formation_energy_ev_per_atom": {"mean": -2.255, "standard_error": 0.009}, "r2scan_gap_ev": {"mean": 3.387, "standard_error": 0.072}, "hse06_gap_ev": {"mean": 4.57, "standard_error": 0.059}, "each_glass_density_g_per_cm3": [3.351, 3.386, 3.427, 3.352, 3.354, 3.391, 3.465, 3.38, 3.374, 3.393, 3.353, 3.337, 3.425, 3.35, 3.422, 3.338], "neighbours": {"Al": {"O": {"number": 2.475, "distance_angstrom": 1.808}, "N": {"number": 1.664, "distance_angstrom": 1.893}}, "La": {"O": {"number": 4.957, "distance_angstrom": 2.61}, "N": {"number": 2.199, "distance_angstrom": 2.715}}, "Si": {"O": {"number": 1.924, "distance_angstrom": 1.651}, "N": {"number": 2.079, "distance_angstrom": 1.731}}}, "small_cells": {"asked": 6, "relaxed": 6, "with_hse06": 6, "whose_relaxation_ended_early": 0, "with_crystalline_order": 0}, "run_times": ["a learned potential's quench at 7 K/ps in LAMMPS, 4 melts to a run, 4 runs (399 atoms): 4,618 to 5,769 s each on 4 vCPUs (AMD EPYC).", "a learned potential's quench of 6 small cells in LAMMPS (79 atoms): 244 s on 4 vCPUs (AMD EPYC).", "r²SCAN relaxation, 6 runs (79 to 81 atoms): 35 to 121 s each on 16 vCPUs (AMD EPYC, Intel Xeon).", "r²SCAN single point, 6 runs (79 to 81 atoms): 6 to 18 s each on 16 vCPUs (AMD EPYC, Intel Xeon).", "HSE06 single point, 6 runs (79 to 81 atoms): 13 to 30 s each on 16 vCPUs (AMD EPYC)."]}